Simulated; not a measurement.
{"formula": "BaCu2GeS4", "space_group": "P3_121", "property": "point defect", "of": {"defect": "Sb on Ge's site"}, "method": {"name": "HSE06 supercell at one k-point, with the atoms held where r²SCAN left them after a search in PBEsol, and corrected for its size", "program": "VASP 6.6.1, with our DFT code for the band gap and the permittivities, and pydefect 0.10.1 for the correction"}, "notes": ["Charges from +1 to −1 were calculated, in a supercell of 72 atoms whose images lie 10.8 Å apart. There, at one mean-value k-point, away from Γ, VASP relaxed eleven defect structures with PBEsol, and then, with r²SCAN, the best at each charge that the defect held. A relaxation stops, often at its first step in the second functional, once it is predicted to gain under 4 meV more in the first or 8 meV in the second, and that gain is counted. One that runs out of steps may have up to 50 meV left. The size correction (after Kumagai and Oba) uses a static permittivity of 10.3 to 10.4 by axis.", "Only the nearest neighbours are listed, so longer bonds may be left out.", "The remaining notes are on the crystal's structure and ground state.", "A measured crystal that otherwise matches it is reported with a distortion to a lower symmetry, which the calculated one lacks.", "r²SCAN puts Cu's and Ag's filled d levels too high, so such a compound's gap is typically 0.6 to 1.1 eV too narrow, and can close."], "structure": {"cell": {"a": 6.229, "c": 15.446}, "sites": [["Ba", "3a", 0.4318, 0, "1/3"], ["Cu", "6c", 0.0684, 0.4218, 0.4221], ["Ge", "3b", 0.2886, 0, "5/6"], ["S", "6c", 0.0461, 0.5306, 0.0528], ["S", "6c", 0.0944, 0.7632, 0.498]], "relaxed_in": "r²SCAN", "starting_structure": "a measured one from the Crystallography Open Database"}, "values": {"host_band_gap_eV": 2.39, "stable_charges": [1, 0, -1], "transition_levels": [{"charges": "+1/0", "above_valence_band_eV": 1.29, "below_conduction_band_eV": 1.1}, {"charges": "0/-1", "above_valence_band_eV": 1.54, "below_conduction_band_eV": 0.85}]}, "ground_state": {"method": "r²SCAN", "program": "our DFT code", "energy_above_hull_meV_per_atom": 0, "magnetic_order": "none"}, "notes_on_the_results": {"notes": ["VASP then ran HSE06 on three of the defect's structures and on the perfect cell, with the atoms held. Those are the states that were stable in r²SCAN or might become so, and the hybrid hasn't tested any other charge. The valence-band top is the perfect cell's highest level, moved by r²SCAN's step from its k-point to the true top, and the gap of 2.4 eV is HSE06's by our DFT code.", "As the Fermi level rises through the gap, the defect's charge goes from +1 to 0, then −1. (+1/0) lies 1.29 eV above the valence-band top and 1.10 eV below the conduction-band bottom. (0/−1) lies 1.54 eV above the valence-band top and 0.85 eV below the conduction-band bottom.", "Counting from the valence-band top, the study from r²SCAN's energies, in the same gap, has (+1/0) at 1.18 eV; (0/−1) at 1.52 eV.", "At a charge of +1, it has 4 S at 2.39 Å, where Ge had 4 S at 2.24 Å. At a charge of 0, with one unpaired electron and 78% of the atoms' spin on four S and one Sb, it has 4 S at 2.50 Å, where Ge had 4 S at 2.24 Å. At a charge of −1, it has 4 S at 2.51 to 2.62 Å, where Ge had 4 S at 2.24 Å, and lies 0.4 Å off the site.", "The remaining notes are on the crystal's structure and ground state.", "The crystal's relaxation began in space group P3_1 with 24 atoms in the primitive cell, and ended within 0.03 Å of the higher symmetry of space group P3_121."], "on_the_method": {"known_error": "Twenty donors' levels were 0.13 eV from measured ones on average, but the eight deeper than 0.1 eV were 0.3 off and the worst 1.2."}}, "run_times": {"this_property": ["Our DFT code, r²SCAN single point (24 atoms, 36 k-points): 27 s on 4 vCPUs (Intel Xeon Platinum 8259CL).", "Our DFT code, HSE06 single point with band energies (24 atoms, 36 k-points, bands at 1 k-point): 4.3 min on 16 vCPUs (AMD EPYC).", "Our DFT code, r²SCAN single point with band energies (24 atoms, 50 k-points, bands at 4 k-points): 38 s on 4 vCPUs (Intel Xeon Platinum 8488C).", "Our DFT code, r²SCAN DFPT Γ-point phonons, permittivity and Born charges with their ground state (24 atoms, 50 k-points, further k-points of its own for the field's response): 4.0 min on 16 vCPUs (AMD EPYC).", "pydefect, finite-size charge corrections, 12 runs: 2 to 3 s each on 4 vCPUs (AMD EPYC), summing to 27 s.", "Its runs, timed or not, include those on the perfect crystal, and the semilocal search for the defect's structures."]}}